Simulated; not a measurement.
{"fragment": "MoO2Cl2", "formula": "MoO2Cl2", "covered_by": "CH3*, 4 in the cell, or 3.6 a nm²", "face": "Mo(110)", "about": "Part of a network of reactions for the thermal atomic layer deposition of Mo on itself. The slab was cut from the crystal at rev-vdW-DF2's lattice (a = 3.149 Å), and is 6.7 Å thick, with its lowest 50% of atoms held. In rev-vdW-DF2's tests of this slab with Cl, CO and an adatom, a finer k-mesh than the energies' moved an energy of adsorption by up to 0.03 eV (1.5%), a wider cell (where the site was the same) by 0.02 eV (0.8%), and more held layers by 0.02 eV (0.9%), where the percentages are of those energies' mean size. ", "method": "Plane-wave PAW DFT in our DFT code. rev-vdW-DF2 made the structures and vibrations, from starts that learned potentials proposed, and r²SCAN+rVV10, optB88-vdW and RPBE are single points on those structures. optB88-vdW is close kin to rev-vdW-DF2, so their agreement shows little. RPBE has no dispersion, so it binds large fragments too weakly, to the slab and to each other. A star marks what is adsorbed. Energies are electronic, with no zero-point energy unless they say so. PET-MAD ran with D3 dispersion. The slab is Mo64, with its lowest 32 atoms held, in a cell of 1.12 nm² by 22.5 Å, with a dipole correction. Its k-mesh is 2×2 shifted for structures and 3×3 for energies, which are extrapolated from a Gaussian smearing of 0.2 eV. Each energy had a search for lower electronic states. rev-vdW-DF2's also tested for a magnet, and the other methods have spin only where it found one. In a bond or a structure the slab's atoms are marked (s) and the layer's (l), and z is from the slab's highest atom under the layer alone. Atoms count as bonded within 1.22 times the sum of their covalent radii plus 0.1 Å, and hollows of different stacking aren't told apart. Wavenumbers are with the slab held still, so by the reduced mass the stretch of a bond to one of its atoms is too low, by up to about half where that atom is much the lighter. The layer is held still too, so the stretch of a heavy atom's bond to one of its light atoms can be several times too low. The layer's copies are spectators, and whatever the equation names is added to them. Every structure has that same count, which stay whole on the slab but are arranged anew, and its energy is taken against the layer alone, as its own search arranged it, which needn't be the lowest way. What is added can squeeze the spectators into the rest of a small cell, which can cost more than on a wide face at this coverage. Only a metal atom that is added, bare or in a complex, may bond to spectators, and not if one of its ligands is their like. Any other bond to one counts as another species, and so as another step. Whether such a layer would form, or last at a process's temperature, isn't tested here.", "the_layer_alone_in_rev-vdW-DF2": {"copies_by_their_bonds": {"C to 3 Mo": 4}}, "known_errors": ["Against 9 binding energies of H, O and small molecules on Ru, Rh and Ir, derived from measurements, the mean absolute error was 0.33 eV (29% of the mean size) in rev-vdW-DF2, 0.49 (43%) in r²SCAN+rVV10, 0.33 (29%) in optB88-vdW and 0.29 (25%) in RPBE. In rev-vdW-DF2, all of them were too strong. RPBE's error is mostly that of NH₃ and two alkanes, which it binds too weakly or not at all. In rev-vdW-DF2, 7 differences between them of over 0.2 eV (0.61 on average) were 25% off, and 100% had the right sign. So rev-vdW-DF2 missed our pass mark (0.2 eV and 25%, with differences under 50% off and 85% right in sign). Trends between faces are barely tested. No measured case had a halogen, a precursor or a large ligand, or was on Mo or a compound.", "In all 26 whole reactions that were checked against tabulated enthalpies (of metal halides, carbonyls and RuO₄), all four methods put the way from the gaseous precursor to the film too far uphill, by a mean 1.6 to 1.9 eV a molecule (47% to 57% of the mean size). Their spread doesn't show this error, and how it's shared among the steps is unknown.", "That check is of clean faces. Among spectators only two values were checked, water's binding among O on Ru and CO's barrier to burning among O on Rh (with 0.44 of a layer, against the measured 0.5), and the mean absolute error was 0.18 eV (20% of the mean size) in rev-vdW-DF2, 0.33 (37%) in r²SCAN+rVV10, 0.18 (21%) in optB88-vdW and 0.27 (30%) in RPBE. These are too few for a pass.", "A lower arrangement may exist. A fragment that is no step's reactant has seldom had such a start.", "Of 161 random states and tops on covered faces, a search twice as long from another seed found one lower by over 0.1 eV for 29 (18%), by 1.12 eV at most, and only a higher one for 25. It found one for 1 of the 2 that had none.", "In 14 random cases with no spin in the narrower cells, VASP's r²SCAN+rVV10 gave the saddles' heights over their two ends within 0.008 eV of this program's on average (1.0% of their mean size), and 0.04 eV at worst."], "search": "The learned potential PET-MAD relaxed 56 starts, and then 32 changes to the lowest. The starts brought the free molecule down onto the layer or into a hole in it, or took its poses from the clean face, so a lower form may lie behind a barrier. Some were set aside, as it broke up (5 starts). Another learned potential relaxed the lowest again. DFT relaxed 6 of the proposed structures. The given state is from one that was taken from the path of a step.", "reaction": "MoO2Cl2(g) → MoO2Cl2*", "its_energy_eV": {"covered": {"rev-vdW-DF2": -4.65, "r²SCAN+rVV10": -5.24, "optB88-vdW": -4.71, "RPBE": -2.63, "range": "2.61 eV, 61% of their mean size (0.59 eV without RPBE)", "signs": "agree"}, "clean": {"rev-vdW-DF2": -4.99, "r²SCAN+rVV10": -5.57, "optB88-vdW": -4.94, "RPBE": -2.88}}, "rise_from_the_clean_face_eV": {"rev-vdW-DF2": 0.34, "r²SCAN+rVV10": 0.33, "optB88-vdW": 0.23, "RPBE": 0.25, "range": "0.11 eV, 38% of their mean size (0.11 eV without RPBE)", "signs": "agree"}, "entrance": "PET-MAD pressed the molecule through the layer onto the slab and lifted it off in several ways, and DFT relaxed only the highest point of the lowest one or two, with the height of its centre held and springs that keep its bonds from stretching far, which can raise it. A point whose layer then moved by over 0.8 Å is passed over, so the easiest way in may be lower. It lay 3.5 Å from the slab, and at -0.49 eV against the free molecule in rev-vdW-DF2. So no clear barrier over the gas was seen, but the potential may hide one further in.", "in_rev-vdW-DF2": {"bonded": "Mo to 4 Mo; Cl to 1 Mo; O to 3 Mo; O to 2 Mo", "bonded_on_the_clean_face": "Mo to 4 Mo; Cl to 3 Mo; Cl to 2 Mo; O to 3 Mo; O to 2 Mo", "bonds_to_the_slab_Å": {"Mo1–Mo(s)": [2.36, 2.66, 3.21, 3.22], "Cl3–Mo(s)": [2.54], "O4–Mo(s)": [2.12, 2.13, 2.16], "O5–Mo(s)": [2.07, 2.12]}, "own_bonds_Å": {"Mo1–Cl2": 2.34, "Mo1–Cl3": 2.5, "Mo1–O4": 2.2, "Mo1–O5": 1.98}, "bader_charge_e": -2.17, "bader_charges_e": {"Mo1": 1.2, "Cl2": -0.59, "Cl3": -0.6, "O4": -1.11, "O5": -1.07}, "work_function_eV": {"the_layer_alone": 3.9, "with_it": 4.64}, "wavenumbers_cm-1": "63 77 90 111 140 183 208 236 298 310 333 384 404 430 523", "to_the_nearest_spectators_Å": ["Cl2–H(l) 2.66", "O5–H(l) 2.74", "Cl2–H(l) 2.82"], "structure_Å": "Mo1 0.00 0.00 1.96; Cl2 -0.92 -1.32 3.66; Cl3 2.36 -0.59 2.54; O4 -2.01 0.70 1.38; O5 0.71 1.81 1.60; Mo(s) 0.26 -1.12 -0.10; Mo(s) -0.69 1.68 0.02; Mo(s) 2.03 1.57 0.02; Mo(s) -2.43 -0.98 0.10; Mo(s) 3.00 -1.06 0.12; Mo(s) -3.37 1.60 0.02; H(l) -3.15 -1.51 2.23; H(l) 0.78 4.47 2.28; H(l) -1.15 -3.75 2.25"}, "doubts": ["Some of these results are doubtful; see the notes after them."], "notes_on_the_results": {"doubts": ["On PET-MAD 51 of 64 starts of MoO2Cl2* on the clean face broke up, so it may split as it lands. Its state is only the lowest that stayed whole."]}, "run_times": ["a search for a fragment's layers with the learned potential PET-MAD (128 atoms): 2,259 s on 16 vCPUs (AMD EPYC).", "anneals by molecular dynamics, and relaxations with a learned potential, and not DFT (80 atoms): 125 s on one shared H100.", "relaxations with a learned potential, and not DFT, 2 runs (80 to 85 atoms): 1 to 2 s each on one shared H100.", "rev-vdW-DF2 relaxation of a slab in our DFT code, 10 runs (80 to 85 atoms): 47 to 1,026 s each on 16 vCPUs (AMD EPYC, Intel Xeon).", "rev-vdW-DF2 single point on a slab in our DFT code, with a search for lower electronic states, 7 runs (80 to 85 atoms): 27 to 604 s each on 16 vCPUs (AMD EPYC, Intel Xeon).", "a search for a fragment's poses with the learned potential PET-MAD (69 atoms): 303 s on 16 vCPUs (AMD EPYC).", "a search for a fragment's poses among spectators with the learned potential PET-MAD (85 atoms): 1,023 s on 16 vCPUs (Intel Xeon).", "r²SCAN+rVV10 single point on a slab in our DFT code, with a search for lower electronic states, 4 runs (80 to 85 atoms): 145 to 918 s each on 16 vCPUs (AMD EPYC, Intel Xeon).", "optB88-vdW single point on a slab in our DFT code, with a search for lower electronic states, 4 runs (80 to 85 atoms): 53 to 557 s each on 16 vCPUs (AMD EPYC, Intel Xeon).", "RPBE single point on a slab in our DFT code, with a search for lower electronic states, 4 runs (80 to 85 atoms): 82 to 583 s each on 16 vCPUs (Intel Xeon).", "rev-vdW-DF2 force constants of an adsorbate by finite differences in our DFT code (85 atoms): 654 s on 16 vCPUs (Intel Xeon).", "rev-vdW-DF2 relaxation with a molecule's height held in our DFT code, with the learned potential PET-MAD choosing the steps, 2 runs (85 atoms): 441 to 683 s each on 16 vCPUs (AMD EPYC, Intel Xeon)."]}